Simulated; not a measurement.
{"formula": "Ti6PdAl", "space_group": "C2/m", "property": "relaxed structure and formation energy", "method": {"name": "r²SCAN", "program": "dft", "known_error": "On alloys and other crystals with few anions or none in our tests, it missed measured formation enthalpies by 0.05 eV per atom and volumes by 1.5% on average. Its competing phases and elements may have used any of our builds. Put on one zero, their energies agreed within 0.13 meV per atom in nine of ten, but about one magnetic run in fifty ended in another state."}, "notes": ["A learned potential took the relaxation's first steps, and DFT finished it. No distortion of lower symmetry was looked for, except any that an order of spins or orbitals brings, so the crystal may be unstable against one.", "The hull is built from a list of measured and predicted phases of these elements, in the same method. Most of those were relaxed by a learned potential and then loosely by DFT, which in a few left the potential's cell as it was.", "In our tests the cohesive energies of 22 transition metals missed by 0.4 eV per atom on average, and a compound carries its elements' errors in proportion.", "The states at the Fermi level are averaged over about 0.1 eV.", "A label such as Ti1 counts that element's sites, in the structure's order.", "The formation energy is relative to ω-Ti (lower in r²SCAN than its usual form), fcc Pd (ferromagnetic in r²SCAN, unlike the real metal; the moments lower that metal by about 10 meV per Pd atom) and fcc Al.", "Our list of phases has no other structure of this formula, so none was compared.", "r²SCAN can give a metal moments that are too large, or that the real one lacks, and can choose the wrong order."], "caution": "Some of these results are doubtful; see the notes after them.", "structure": {"cell": {"a": 5.469, "b": 9.131, "c": 5.358, "beta": 99.55}, "sites": [["Ti", "4i", 0.252, 0, 0.4733], ["Ti", "8j", 0.1386, 0.2358, 0.7421], ["Pd", "2a", 0, 0, 0], ["Al", "2b", 0, 0.5, 0]], "relaxed_in": "r²SCAN", "before_relaxation": {"source": "a calculated one from the Alexandria database", "space_group": "C2/m", "cell": {"a": 5.475, "b": 9.18, "c": 5.292, "beta": 98.86}, "sites": [["Ti", "4i", 0.2485, 0, 0.468], ["Ti", "8j", 0.1339, 0.2363, 0.7376], ["Pd", "2a", 0, 0, 0], ["Al", "2b", 0, 0.5, 0]]}}, "values": {"formation_energy_eV_per_atom": -0.235, "energy_above_hull_meV_per_atom": 83, "cohesive_energy_eV_per_atom": 4.71, "band_gap_eV": 0.0, "states_at_fermi_level_per_eV_per_atom": 0.86, "unenhanced_sommerfeld_coefficient_mJ_per_K2_per_mol_of_atoms": 2.04, "density_g_per_cm3": 5.29, "volume_Å3_per_atom": 16.49, "magnetic_order": "antiferromagnetic", "kind_of_order_is_decided_in_this_method": false, "net_moment_μB_per_formula_unit": 0.0, "dimensions_of_bonding": 3, "is_polar": false, "nearest_neighbours_Å": {"Ti–Pd": 2.68, "Ti–Ti": 2.68, "Pd–Al": 2.73}, "neighbours": {"Ti1": "1 Pd at 2.68 Å, 10 Ti at 2.68 to 3.37 Å and 2 Al at 2.92 and 3.07 Å [1 more Pd at 3.34 Å]", "Ti2": "10 Ti at 2.72 to 3.37 Å, 2 Pd at 2.73 and 3.28 Å and 2 Al at 2.94 and 3.09 Å", "Pd": "12 Ti (6 at 2.68 to 2.73 and 6 at 3.28 to 3.34 Å) and 2 Al at 2.73 Å", "Al": "2 Pd at 2.73 Å and 12 Ti at 2.92 to 3.09 Å"}, "lowest_mixture_of_other_formulas": [{"formula": "Ti3Al", "space_group": "P6_3/mmc", "share_of_atoms": 0.5, "formation_energy_eV_per_atom": -0.296, "structure_is_from": "the Materials Project"}, {"formula": "Ti3Pd", "space_group": "Pm-3n", "share_of_atoms": 0.5, "formation_energy_eV_per_atom": -0.342, "structure_is_from": "the Materials Project"}], "energy_above_that_mixture_meV_per_atom": 83}, "notes_on_the_results": {"notes": ["The magnetic order is undecided, since the lowest states are too close to rank with confidence.", "In its magnetic order, a distortion strains the crystal by up to 0.8% and shifts atoms by up to 0.03 Å, which is averaged out in the structure that is given."]}, "run_times": {"relaxation_and_ground_state": ["The learned potential PET-MAD, first guess at the structure, which DFT may not use (8 atoms): 10 s on 4 vCPUs (AMD EPYC).", "r²SCAN single point, 5 runs (8 atoms): from 15 s (240 k-points, light settings) to 73 s (240 k-points, spin-polarised, light settings) on 4 vCPUs (Intel Xeon), summing to 3.1 min.", "r²SCAN single point, 20 runs (spin-polarised): from 10 s (16 atoms, 120 k-points, light settings) to 67 s (32 atoms, 72 k-points, light settings) on 16 vCPUs, summing to 10 min.", "r²SCAN relaxation, 5 runs (spin-polarised): from 26 s (8 atoms, 288 k-points, 6 steps) to 63 s (16 atoms, 144 k-points, 7 steps) on 16 vCPUs, summing to 3.8 min.", "r²SCAN single point with band energies (16 atoms, 384 k-points, bands at 388 k-points, spin-polarised): 3.0 min on 16 vCPUs (Intel Xeon).", "Together these used 4.8 vCPU-hours."]}}